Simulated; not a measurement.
{"material": "amorphous Sr₀.₇Si₀.₃O₁.₃ on GaN", "family": "amorphous insulators on GaN and silicon carbide", "design": {"channel": "GaN", "host": "Sr", "guest": "Si", "share": 0.3, "nitrogen": 0}, "what": "one periodic stack of amorphous Sr₀.₇Si₀.₃O₁.₃ and GaN(0001), with two interfaces", "formula": "Ga120Sr35H18N120O74Si15", "method": "Quenched from the melt with the learned potential PET-MAD, and partly relaxed in r²SCAN with the channel's inner planes held. The barriers use this stack's line-up, HSE06 edges for the channel, and dielectric-dependent PBE0 edges for the vibrating glass. The channel is two mirrored halves, whose backs are capped with hydrogen and face each other across a gap.", "check_against_measurements": {"summary": "Barriers for holes were compared with 18 photoemission values from three groups, mostly of simple oxides on GaN. A change of insulator within one group's values was 0.63 eV off, against 1.03 eV for predicting no change, but among the metal oxides alone it was hardly better than predicting no change. Barriers for electrons failed the same check (1.6 eV off, no better than no change), and oxynitrides, the interface's own dipole and the other properties are unchecked.", "properties": {"barrier for holes": {"bar": "missed, with an error in a change of 0.63 eV, where 0.5 was allowed and predicting no change gives 1.03", "least_change_taken_as_resolved": "0.65 eV"}}, "failed": {"barrier for electrons": "an error in a change of 1.63 eV, against a bar of 0.50 and 1.60 for predicting no change"}}, "known_limit": "Against 12 measured cases on GaN and SiC, ten of this method's conduction edges were within about 0.8 eV, as often high as low. MgO's was about 3 eV too low, and that of an oxide of Al and Ti 1.5 eV too high. So a change in the barrier for electrons between insulators was no better than predicting none.", "caveats": ["By our own rule, a cell is partly crystallised if its cations' strongest Bragg peak is over half a perfect crystal's. Glassy ones have 0.15 to 0.4 of it, and some lie between.", "The hybrid's gaps of these glasses can miss those of real films by about 2 eV either way. Silica's is 9.9 eV against a measured 8.9 (Afanas'ev and Stesmans, 2000), and MgO's barriers on GaN are 2.3 eV for holes and 0.1 for electrons, against a measured 1.2 and 2.8 (Supardan and colleagues, 2019)."], "quench_ps": 13.8, "partly_crystallised": false, "strongest_bragg_peak_of_the_cations": 0.248, "barriers_ev": {"electrons": 2.139, "holes": 0.472}, "r2scan_gap_at_one_k_point_ev": 1.759, "largest_force_left_ev_angstrom": 0.256, "structure_from_learned_potential": {"lattice_angstrom": [[9.567, 5.524, 0.0], [-9.567, 5.524, 0.0], [0.0, 0.0, 50.729]], "sites_fractional": [["Ga", 0.0044, 0.5083, 0.5552], ["Ga", 0.1648, 0.8374, 0.557], ["Ga", 0.9986, 0.9996, 0.5528], ["Ga", 0.1638, 0.3357, 0.5563], ["Ga", 0.3379, 0.672, 0.5564], ["Ga", 0.3312, 0.1643, 0.5446], ["Ga", 0.5025, 0.496, 0.5549], ["Ga", 0.6669, 0.8357, 0.5532], ["Ga", 0.4995, 0.0034, 0.5554], ["Ga", 0.6749, 0.3297, 0.5536], ["Ga", 0.8343, 0.6704, 0.5434], ["Ga", 0.8302, 0.1637, 0.5512], ["N", 0.1714, 0.6736, 0.542], ["N", 0.3294, 0.9963, 0.54], ["N", 0.1644, 0.1684, 0.5408], ["N", 0.3356, 0.5007, 0.5424], ["N", 0.5016, 0.8367, 0.5413], ["N", 0.5037, 0.3304, 0.5403], ["N", 0.6637, 0.6667, 0.5403], ["N", 0.834, 0.9982, 0.5391], ["N", 0.6651, 0.1631, 0.5393], ["N", 0.8354, 0.5027, 0.5398], ["N", 0.0022, 0.8373, 0.5395], ["N", 0.9984, 0.3368, 0.5414], ["Ga", 0.1679, 0.6678, 0.5034], ["Ga", 0.3332, 0.9966, 0.5015], ["Ga", 0.1642, 0.1678, 0.5014], ["Ga", 0.333, 0.5006, 0.5035], ["Ga", 0.4993, 0.8335, 0.5029], ["Ga", 0.5029, 0.3353, 0.5014], ["Ga", 0.6633, 0.6669, 0.5011], ["Ga", 0.8327, 0.9995, 0.5015], ["Ga", 0.6657, 0.1652, 0.5017], ["Ga", 0.8342, 0.4974, 0.5011], ["Ga", 0.004, 0.8367, 0.5009], ["Ga", 0.0002, 0.3343, 0.5027], ["N", 0.0, 0.5, 0.4893], ["N", 0.1667, 0.8333, 0.4893], ["N", 0.0, 0.0, 0.4893], ["N", 0.1667, 0.3333, 0.4893], ["N", 0.3333, 0.6667, 0.4893], ["N", 0.3333, 0.1667, 0.4893], ["N", 0.5, 0.5, 0.4893], ["N", 0.6667, 0.8333, 0.4893], ["N", 0.5, 0.0, 0.4893], ["N", 0.6667, 0.3333, 0.4893], ["N", 0.8333, 0.6667, 0.4893], ["N", 0.8333, 0.1667, 0.4893], ["Ga", 0.0, 0.5, 0.4507], ["Ga", 0.1667, 0.8333, 0.4507], ["Ga", 0.0, 0.0, 0.4507], ["Ga", 0.1667, 0.3333, 0.4507], ["Ga", 0.3333, 0.6667, 0.4507], ["Ga", 0.3333, 0.1667, 0.4507], ["Ga", 0.5, 0.5, 0.4507], ["Ga", 0.6667, 0.8333, 0.4507], ["Ga", 0.5, 0.0, 0.4507], ["Ga", 0.6667, 0.3333, 0.4507], ["Ga", 0.8333, 0.6667, 0.4507], ["Ga", 0.8333, 0.1667, 0.4507], ["N", 0.1667, 0.6667, 0.4381], ["N", 0.3333, 1.0, 0.4381], ["N", 0.1667, 0.1667, 0.4381], ["N", 0.3333, 0.5, 0.4381], ["N", 0.5, 0.8333, 0.4381], ["N", 0.5, 0.3333, 0.4381], ["N", 0.6667, 0.6667, 0.4381], ["N", 0.8333, 1.0, 0.4381], ["N", 0.6667, 0.1667, 0.4381], ["N", 0.8333, 0.5, 0.4381], ["N", 0.0, 0.8333, 0.4381], ["N", 1.0, 0.3333, 0.4381], ["Ga", 0.1667, 0.6667, 0.3995], ["Ga", 0.3333, 1.0, 0.3995], ["Ga", 0.1667, 0.1667, 0.3995], ["Ga", 0.3333, 0.5, 0.3995], ["Ga", 0.5, 0.8333, 0.3995], ["Ga", 0.5, 0.3333, 0.3995], ["Ga", 0.6667, 0.6667, 0.3995], ["Ga", 0.8333, 1.0, 0.3995], ["Ga", 0.6667, 0.1667, 0.3995], ["Ga", 0.8333, 0.5, 0.3995], ["Ga", 0.0, 0.8333, 0.3995], ["Ga", 1.0, 0.3333, 0.3995], ["N", 0.0, 0.5, 0.3869], ["N", 0.1667, 0.8333, 0.3869], ["N", 0.0, 0.0, 0.3869], ["N", 0.1667, 0.3333, 0.3869], ["N", 0.3333, 0.6667, 0.3869], ["N", 0.3333, 0.1667, 0.3869], ["N", 0.5, 0.5, 0.3869], ["N", 0.6667, 0.8333, 0.3869], ["N", 0.5, 0.0, 0.3869], ["N", 0.6667, 0.3333, 0.3869], ["N", 0.8333, 0.6667, 0.3869], ["N", 0.8333, 0.1667, 0.3869], ["Ga", 0.0, 0.5, 0.3483], ["Ga", 0.1667, 0.8333, 0.3483], ["Ga", 0.0, 0.0, 0.3483], ["Ga", 0.1667, 0.3333, 0.3483], ["Ga", 0.3333, 0.6667, 0.3483], ["Ga", 0.3333, 0.1667, 0.3483], ["Ga", 0.5, 0.5, 0.3483], ["Ga", 0.6667, 0.8333, 0.3483], ["Ga", 0.5, 0.0, 0.3483], ["Ga", 0.6667, 0.3333, 0.3483], ["Ga", 0.8333, 0.6667, 0.3483], ["Ga", 0.8333, 0.1667, 0.3483], ["N", 0.1667, 0.6667, 0.3357], ["N", 0.3333, 1.0, 0.3357], ["N", 0.1667, 0.1667, 0.3357], ["N", 0.3333, 0.5, 0.3357], ["N", 0.5, 0.8333, 0.3357], ["N", 0.5, 0.3333, 0.3357], ["N", 0.6667, 0.6667, 0.3357], ["N", 0.8333, 1.0, 0.3357], ["N", 0.6667, 0.1667, 0.3357], ["N", 0.8333, 0.5, 0.3357], ["N", 0.0, 0.8333, 0.3357], ["N", 1.0, 0.3333, 0.3357], ["H", 0.3333, 1.0, 0.3156], ["H", 0.1667, 0.1667, 0.3156], ["H", 0.3333, 0.5, 0.3156], ["H", 0.5, 0.8333, 0.3156], ["H", 0.6667, 0.6667, 0.3156], ["H", 0.6667, 0.1667, 0.3156], ["H", 0.8333, 0.5, 0.3156], ["H", 0.0, 0.8333, 0.3156], ["H", 1.0, 0.3333, 0.3156], ["Ga", 0.0003, 0.497, 0.0039], ["Ga", 0.164, 0.8282, 0.003], ["Ga", 0.9908, 0.9894, 0.0011], ["Ga", 0.1725, 0.3356, 0.0001], ["Ga", 0.3324, 0.6651, 0.0027], ["Ga", 0.3286, 0.1643, 0.9992], ["Ga", 0.5076, 0.5, 0.9969], ["Ga", 0.6568, 0.8275, 0.9971], ["Ga", 0.4957, 0.0008, 0.9974], ["Ga", 0.6717, 0.3299, 0.0008], ["Ga", 0.8343, 0.6628, 0.0028], ["Ga", 0.8351, 0.1588, 0.998], ["N", 0.1647, 0.6624, 0.0151], ["N", 0.33, 0.0, 0.0123], ["N", 0.1609, 0.162, 0.0119], ["N", 0.3401, 0.4996, 0.0125], ["N", 0.4965, 0.8355, 0.0123], ["N", 0.5005, 0.3287, 0.011], ["N", 0.6673, 0.6668, 0.0121], ["N", 0.8253, 0.9923, 0.0125], ["N", 0.6696, 0.1618, 0.0114], ["N", 0.8336, 0.4954, 0.0148], ["N", 0.9994, 0.8304, 0.014], ["N", 0.0005, 0.3281, 0.0115], ["Ga", 0.1669, 0.6664, 0.0528], ["Ga", 0.3342, 0.001, 0.051], ["Ga", 0.1661, 0.1658, 0.0509], ["Ga", 0.3351, 0.4998, 0.051], ["Ga", 0.5008, 0.8349, 0.0507], ["Ga", 0.5001, 0.3333, 0.0504], ["Ga", 0.6657, 0.6671, 0.0506], ["Ga", 0.8312, 0.9986, 0.0508], ["Ga", 0.6672, 0.1653, 0.0504], ["Ga", 0.8329, 0.4993, 0.0525], ["Ga", 0.9999, 0.8334, 0.0521], ["Ga", 0.9997, 0.3312, 0.0511], ["N", 0.0, 0.5, 0.0638], ["N", 0.1667, 0.8333, 0.0638], ["N", 0.0, 0.0, 0.0638], ["N", 0.1667, 0.3333, 0.0638], ["N", 0.3333, 0.6667, 0.0638], ["N", 0.3333, 0.1667, 0.0638], ["N", 0.5, 0.5, 0.0638], ["N", 0.6667, 0.8333, 0.0638], ["N", 0.5, 0.0, 0.0638], ["N", 0.6667, 0.3333, 0.0638], ["N", 0.8333, 0.6667, 0.0638], ["N", 0.8333, 0.1667, 0.0638], ["Ga", 0.0, 0.5, 0.1024], ["Ga", 0.1667, 0.8333, 0.1024], ["Ga", 0.0, 0.0, 0.1024], ["Ga", 0.1667, 0.3333, 0.1024], ["Ga", 0.3333, 0.6667, 0.1024], ["Ga", 0.3333, 0.1667, 0.1024], ["Ga", 0.5, 0.5, 0.1024], ["Ga", 0.6667, 0.8333, 0.1024], ["Ga", 0.5, 0.0, 0.1024], ["Ga", 0.6667, 0.3333, 0.1024], ["Ga", 0.8333, 0.6667, 0.1024], ["Ga", 0.8333, 0.1667, 0.1024], ["N", 0.1667, 0.6667, 0.115], ["N", 0.3333, 1.0, 0.115], ["N", 0.1667, 0.1667, 0.115], ["N", 0.3333, 0.5, 0.115], ["N", 0.5, 0.8333, 0.115], ["N", 0.5, 0.3333, 0.115], ["N", 0.6667, 0.6667, 0.115], ["N", 0.8333, 1.0, 0.115], ["N", 0.6667, 0.1667, 0.115], ["N", 0.8333, 0.5, 0.115], ["N", 0.0, 0.8333, 0.115], ["N", 1.0, 0.3333, 0.115], ["Ga", 0.1667, 0.6667, 0.1536], ["Ga", 0.3333, 1.0, 0.1536], ["Ga", 0.1667, 0.1667, 0.1536], ["Ga", 0.3333, 0.5, 0.1536], ["Ga", 0.5, 0.8333, 0.1536], ["Ga", 0.5, 0.3333, 0.1536], ["Ga", 0.6667, 0.6667, 0.1536], ["Ga", 0.8333, 1.0, 0.1536], ["Ga", 0.6667, 0.1667, 0.1536], ["Ga", 0.8333, 0.5, 0.1536], ["Ga", 0.0, 0.8333, 0.1536], ["Ga", 1.0, 0.3333, 0.1536], ["N", 0.0, 0.5, 0.1662], ["N", 0.1667, 0.8333, 0.1662], ["N", 0.0, 0.0, 0.1662], ["N", 0.1667, 0.3333, 0.1662], ["N", 0.3333, 0.6667, 0.1662], ["N", 0.3333, 0.1667, 0.1662], ["N", 0.5, 0.5, 0.1662], ["N", 0.6667, 0.8333, 0.1662], ["N", 0.5, 0.0, 0.1662], ["N", 0.6667, 0.3333, 0.1662], ["N", 0.8333, 0.6667, 0.1662], ["N", 0.8333, 0.1667, 0.1662], ["Ga", 0.0, 0.5, 0.2048], ["Ga", 0.1667, 0.8333, 0.2048], ["Ga", 0.0, 0.0, 0.2048], ["Ga", 0.1667, 0.3333, 0.2048], ["Ga", 0.3333, 0.6667, 0.2048], ["Ga", 0.3333, 0.1667, 0.2048], ["Ga", 0.5, 0.5, 0.2048], ["Ga", 0.6667, 0.8333, 0.2048], ["Ga", 0.5, 0.0, 0.2048], ["Ga", 0.6667, 0.3333, 0.2048], ["Ga", 0.8333, 0.6667, 0.2048], ["Ga", 0.8333, 0.1667, 0.2048], ["N", 0.1667, 0.6667, 0.2174], ["N", 0.3333, 1.0, 0.2174], ["N", 0.1667, 0.1667, 0.2174], ["N", 0.3333, 0.5, 0.2174], ["N", 0.5, 0.8333, 0.2174], ["N", 0.5, 0.3333, 0.2174], ["N", 0.6667, 0.6667, 0.2174], ["N", 0.8333, 1.0, 0.2174], ["N", 0.6667, 0.1667, 0.2174], ["N", 0.8333, 0.5, 0.2174], ["N", 0.0, 0.8333, 0.2174], ["N", 1.0, 0.3333, 0.2174], ["H", 0.3333, 1.0, 0.2375], ["H", 0.1667, 0.1667, 0.2375], ["H", 0.3333, 0.5, 0.2375], ["H", 0.5, 0.8333, 0.2375], ["H", 0.6667, 0.6667, 0.2375], ["H", 0.6667, 0.1667, 0.2375], ["H", 0.8333, 0.5, 0.2375], ["H", 0.0, 0.8333, 0.2375], ["H", 1.0, 0.3333, 0.2375], ["O", 0.7426, 0.7968, 0.786], ["O", 0.0791, 0.1379, 0.9319], ["O", 0.6822, 0.4026, 0.6877], ["O", 0.9147, 0.6943, 0.6446], ["Sr", 0.2765, 0.9664, 0.9352], ["O", 0.8281, 0.9654, 0.9206], ["Sr", 0.4695, 0.4898, 0.7313], ["Si", 0.6754, 0.3329, 0.6588], ["O", 0.396, 0.2448, 0.7355], ["O", 0.1816, 0.6816, 0.9235], ["O", 0.979, 0.933, 0.8372], ["O", 0.6943, 0.8489, 0.59], ["O", 0.3283, 0.3246, 0.9205], ["O", 0.2197, 0.3982, 0.7326], ["Sr", 0.481, 0.2285, 0.6063], ["O", 0.443, 0.0173, 0.8962], ["Sr", 0.9495, 0.5706, 0.6827], ["Sr", 0.1839, 0.7107, 0.6177], ["O", 0.7088, 0.33, 0.5882], ["O", 0.8263, 0.3442, 0.6536], ["O", 0.205, 0.3512, 0.9639], ["O", 0.7569, 0.8063, 0.698], ["O", 0.3497, 0.0494, 0.6899], ["Si", 0.6594, 0.1066, 0.8102], ["Sr", 0.5537, 0.3436, 0.9329], ["O", 0.277, 0.8368, 0.8566], ["O", 0.6362, 0.0275, 0.8386], ["Sr", 0.6211, 0.9847, 0.9342], ["Si", 0.9189, 0.8953, 0.7085], ["Sr", 0.1611, 0.1598, 0.7527], ["Sr", 0.7504, 0.7232, 0.9371], ["O", 0.5413, 0.7338, 0.7508], ["O", 0.8401, 0.0129, 0.6313], ["Sr", 0.5358, 0.8949, 0.6204], ["O", 0.5307, 0.4762, 0.5894], ["O", 0.0079, 0.5186, 0.9641], ["Sr", 0.7966, 0.5597, 0.6047], ["O", 0.5688, 0.6197, 0.9023], ["O", 0.3584, 0.687, 0.5923], ["Si", 0.109, 0.3995, 0.8519], ["Sr", 0.3547, 0.4455, 0.8122], ["O", 0.8585, 0.1339, 0.9611], ["O", 0.3501, 0.1091, 0.8568], ["O", 0.4719, 0.6981, 0.8017], ["O", 0.6169, 0.8089, 0.9618], ["O", 0.2712, 0.51, 0.86], ["O", 0.214, 0.5351, 0.6482], ["O", 0.5329, 0.5038, 0.9614], ["Si", 0.3096, 0.9711, 0.8752], ["O", 0.1948, 0.9323, 0.7688], ["O", 0.9453, 0.9449, 0.9657], ["O", 0.1682, 0.6218, 0.7384], ["O", 0.136, 0.8597, 0.5911], ["Sr", 0.5521, 0.846, 0.7028], ["O", 0.1659, 0.9294, 0.8921], ["Si", 0.1606, 0.6621, 0.9543], ["Sr", 0.4555, 0.7658, 0.8483], ["Sr", 0.9017, 0.1873, 0.6815], ["Sr", 0.6094, 0.2141, 0.8624], ["O", 0.3004, 0.1687, 0.9616], ["O", 0.001, 0.5339, 0.5906], ["Sr", 0.9375, 0.7664, 0.7635], ["Sr", 0.4304, 0.1694, 0.7805], ["O", 0.8523, 0.6356, 0.9676], ["O", 0.2995, 0.1158, 0.6437], ["O", 0.6605, 0.2565, 0.8156], ["Sr", 0.6736, 0.6321, 0.663], ["Sr", 0.0173, 0.6377, 0.8866], ["Sr", 0.3562, 0.7904, 0.7701], ["O", 0.0214, 0.0313, 0.6897], ["O", 0.5555, 0.1614, 0.6563], ["O", 0.557, 0.56, 0.8505], ["O", 0.8097, 0.1505, 0.7956], ["O", 0.9894, 0.4397, 0.8593], ["O", 0.7296, 0.0894, 0.7112], ["O", 0.2854, 0.6469, 0.9673], ["O", 0.9753, 0.7815, 0.712], ["O", 0.0796, 0.2428, 0.8619], ["O", 0.4569, 0.941, 0.734], ["Sr", 0.9424, 0.3261, 0.6129], ["O", 0.4837, 0.0285, 0.9624], ["Si", 0.9237, 0.0483, 0.9458], ["Sr", 0.0005, 0.133, 0.8168], ["O", 0.5406, 0.5274, 0.7779], ["Si", 0.342, 0.5753, 0.6685], ["Si", 0.8334, 0.9955, 0.5998], ["O", 0.1496, 0.3283, 0.5916], ["Sr", 0.7923, 0.708, 0.8274], ["O", 0.1098, 0.3926, 0.8192], ["Si", 0.1745, 0.5062, 0.7195], ["Sr", 0.1621, 0.9109, 0.8187], ["Sr", 0.351, 0.4884, 0.6133], ["Si", 0.8545, 0.5041, 0.954], ["O", 0.804, 0.6742, 0.877], ["O", 0.4885, 0.711, 0.6579], ["O", 0.3495, 0.899, 0.648], ["Sr", 0.919, 0.435, 0.8101], ["O", 0.6294, 0.4131, 0.638], ["O", 0.2373, 0.2022, 0.7975], ["Sr", 0.5666, 0.1734, 0.7155], ["O", 0.8164, 0.1218, 0.5869], ["Sr", 0.335, 0.3259, 0.8734], ["Sr", 0.0513, 0.9384, 0.6306], ["Sr", 0.2258, 0.8723, 0.7228], ["Si", 0.2292, 0.247, 0.9453], ["Sr", 0.3917, 0.5693, 0.9353], ["O", 0.3122, 0.6122, 0.6989], ["O", 0.9594, 0.6673, 0.8054], ["Sr", 0.2682, 0.2153, 0.6874], ["O", 0.038, 0.4225, 0.7011], ["O", 0.3847, 0.4536, 0.6719], ["Sr", 0.9876, 0.995, 0.8814], ["O", 0.7299, 0.3555, 0.9654], ["O", 0.9288, 0.9612, 0.7386], ["O", 0.5327, 0.0154, 0.7895], ["O", 0.1525, 0.7929, 0.9671], ["O", 0.5888, 0.4023, 0.8852], ["Si", 0.3812, 0.0471, 0.659], ["Sr", 0.7273, 0.9979, 0.7553], ["Si", 0.6348, 0.5672, 0.8789], ["O", 0.4791, 0.0205, 0.5898], ["O", 0.8364, 0.5132, 0.9233], ["O", 0.9707, 0.9929, 0.5888], ["Si", 0.5787, 0.6911, 0.7795]]}, "structure_after_r2scan": {"lattice_angstrom": [[9.567, 5.524, 0.0], [-9.567, 5.524, 0.0], [0.0, 0.0, 50.729]], "sites_fractional": [["Ga", 0.0077, 0.5049, 0.5562], ["Ga", 0.1639, 0.8341, 0.5566], ["Ga", 0.0004, 0.001, 0.5521], ["Ga", 0.1708, 0.3371, 0.556], ["Ga", 0.3401, 0.6735, 0.5562], ["Ga", 0.3331, 0.1649, 0.5447], ["Ga", 0.5082, 0.4987, 0.5544], ["Ga", 0.6701, 0.8386, 0.5529], ["Ga", 0.5013, 0.0044, 0.5556], ["Ga", 0.6766, 0.3316, 0.5533], ["Ga", 0.8361, 0.6709, 0.5444], ["Ga", 0.8341, 0.1679, 0.552], ["N", 0.1721, 0.6717, 0.542], ["N", 0.33, 0.9958, 0.5404], ["N", 0.1667, 0.1688, 0.5404], ["N", 0.3405, 0.5037, 0.5422], ["N", 0.504, 0.8383, 0.5413], ["N", 0.505, 0.3308, 0.54], ["N", 0.6676, 0.6703, 0.54], ["N", 0.8361, 0.0014, 0.5391], ["N", 0.6678, 0.164, 0.5395], ["N", 0.8403, 0.5048, 0.5403], ["N", 0.0036, 0.838, 0.5394], ["N", 0.0037, 0.3371, 0.5415], ["Ga", 0.1678, 0.6671, 0.5035], ["Ga", 0.3332, 0.9963, 0.5017], ["Ga", 0.1646, 0.168, 0.5014], ["Ga", 0.3337, 0.5012, 0.5035], ["Ga", 0.4997, 0.8338, 0.503], ["Ga", 0.5028, 0.3352, 0.5013], ["Ga", 0.6643, 0.6675, 0.5012], ["Ga", 0.8328, 0.0002, 0.5015], ["Ga", 0.6662, 0.165, 0.502], ["Ga", 0.8351, 0.4982, 0.5015], ["Ga", 0.0036, 0.8363, 0.501], ["Ga", 0.0009, 0.3344, 0.503], ["N", 0.0, 0.5, 0.4893], ["N", 0.1667, 0.8333, 0.4893], ["N", 0.0, 0.0, 0.4893], ["N", 0.1667, 0.3333, 0.4893], ["N", 0.3333, 0.6667, 0.4893], ["N", 0.3333, 0.1667, 0.4893], ["N", 0.5, 0.5, 0.4893], ["N", 0.6667, 0.8333, 0.4893], ["N", 0.5, 0.0, 0.4893], ["N", 0.6667, 0.3333, 0.4893], ["N", 0.8333, 0.6667, 0.4893], ["N", 0.8333, 0.1667, 0.4893], ["Ga", 0.0, 0.5, 0.4507], ["Ga", 0.1667, 0.8333, 0.4507], ["Ga", 0.0, 0.0, 0.4507], ["Ga", 0.1667, 0.3333, 0.4507], ["Ga", 0.3333, 0.6667, 0.4507], ["Ga", 0.3333, 0.1667, 0.4507], ["Ga", 0.5, 0.5, 0.4507], ["Ga", 0.6667, 0.8333, 0.4507], ["Ga", 0.5, 0.0, 0.4507], ["Ga", 0.6667, 0.3333, 0.4507], ["Ga", 0.8333, 0.6667, 0.4507], ["Ga", 0.8333, 0.1667, 0.4507], ["N", 0.1667, 0.6667, 0.4381], ["N", 0.3333, 1.0, 0.4381], ["N", 0.1667, 0.1667, 0.4381], ["N", 0.3333, 0.5, 0.4381], ["N", 0.5, 0.8333, 0.4381], ["N", 0.5, 0.3333, 0.4381], ["N", 0.6667, 0.6667, 0.4381], ["N", 0.8333, 1.0, 0.4381], ["N", 0.6667, 0.1667, 0.4381], ["N", 0.8333, 0.5, 0.4381], ["N", 0.0, 0.8333, 0.4381], ["N", 1.0, 0.3333, 0.4381], ["Ga", 0.1667, 0.6667, 0.3995], ["Ga", 0.3333, 1.0, 0.3995], ["Ga", 0.1667, 0.1667, 0.3995], ["Ga", 0.3333, 0.5, 0.3995], ["Ga", 0.5, 0.8333, 0.3995], ["Ga", 0.5, 0.3333, 0.3995], ["Ga", 0.6667, 0.6667, 0.3995], ["Ga", 0.8333, 1.0, 0.3995], ["Ga", 0.6667, 0.1667, 0.3995], ["Ga", 0.8333, 0.5, 0.3995], ["Ga", 0.0, 0.8333, 0.3995], ["Ga", 1.0, 0.3333, 0.3995], ["N", 0.0, 0.5, 0.3869], ["N", 0.1667, 0.8333, 0.3869], ["N", 0.0, 0.0, 0.3869], ["N", 0.1667, 0.3333, 0.3869], ["N", 0.3333, 0.6667, 0.3869], ["N", 0.3333, 0.1667, 0.3869], ["N", 0.5, 0.5, 0.3869], ["N", 0.6667, 0.8333, 0.3869], ["N", 0.5, 0.0, 0.3869], ["N", 0.6667, 0.3333, 0.3869], ["N", 0.8333, 0.6667, 0.3869], ["N", 0.8333, 0.1667, 0.3869], ["Ga", 0.0, 0.5, 0.3483], ["Ga", 0.1667, 0.8333, 0.3483], ["Ga", 0.0, 0.0, 0.3483], ["Ga", 0.1667, 0.3333, 0.3483], ["Ga", 0.3333, 0.6667, 0.3483], ["Ga", 0.3333, 0.1667, 0.3483], ["Ga", 0.5, 0.5, 0.3483], ["Ga", 0.6667, 0.8333, 0.3483], ["Ga", 0.5, 0.0, 0.3483], ["Ga", 0.6667, 0.3333, 0.3483], ["Ga", 0.8333, 0.6667, 0.3483], ["Ga", 0.8333, 0.1667, 0.3483], ["N", 0.1667, 0.6667, 0.3357], ["N", 0.3333, 1.0, 0.3357], ["N", 0.1667, 0.1667, 0.3357], ["N", 0.3333, 0.5, 0.3357], ["N", 0.5, 0.8333, 0.3357], ["N", 0.5, 0.3333, 0.3357], ["N", 0.6667, 0.6667, 0.3357], ["N", 0.8333, 1.0, 0.3357], ["N", 0.6667, 0.1667, 0.3357], ["N", 0.8333, 0.5, 0.3357], ["N", 0.0, 0.8333, 0.3357], ["N", 1.0, 0.3333, 0.3357], ["H", 0.3333, 1.0, 0.3156], ["H", 0.1667, 0.1667, 0.3156], ["H", 0.3333, 0.5, 0.3156], ["H", 0.5, 0.8333, 0.3156], ["H", 0.6667, 0.6667, 0.3156], ["H", 0.6667, 0.1667, 0.3156], ["H", 0.8333, 0.5, 0.3156], ["H", 0.0, 0.8333, 0.3156], ["H", 1.0, 0.3333, 0.3156], ["Ga", 0.999, 0.4982, 0.0036], ["Ga", 0.1628, 0.8294, 0.0026], ["Ga", 0.9909, 0.9921, 0.0009], ["Ga", 0.1722, 0.3378, 0.0001], ["Ga", 0.3305, 0.6664, 0.003], ["Ga", 0.3282, 0.1669, 0.9987], ["Ga", 0.5065, 0.5012, 0.9977], ["Ga", 0.6564, 0.829, 0.997], ["Ga", 0.4947, 0.0012, 0.9976], ["Ga", 0.6693, 0.3302, 0.0003], ["Ga", 0.8326, 0.6637, 0.003], ["Ga", 0.835, 0.1608, 0.9981], ["N", 0.1625, 0.6637, 0.0152], ["N", 0.3286, 0.0016, 0.0121], ["N", 0.161, 0.1641, 0.0119], ["N", 0.3389, 0.5014, 0.0128], ["N", 0.4958, 0.8361, 0.0124], ["N", 0.4995, 0.3293, 0.0113], ["N", 0.6669, 0.6687, 0.0124], ["N", 0.8255, 0.994, 0.0125], ["N", 0.6692, 0.1633, 0.0114], ["N", 0.8321, 0.4956, 0.0147], ["N", 0.9985, 0.8322, 0.0138], ["N", 0.0004, 0.3303, 0.0116], ["Ga", 0.1665, 0.6666, 0.0527], ["Ga", 0.3339, 0.0012, 0.0507], ["Ga", 0.1661, 0.166, 0.0507], ["Ga", 0.335, 0.5001, 0.0511], ["Ga", 0.5008, 0.835, 0.0507], ["Ga", 0.4998, 0.3331, 0.0504], ["Ga", 0.6657, 0.6675, 0.0507], ["Ga", 0.8311, 0.9986, 0.0507], ["Ga", 0.6671, 0.1656, 0.0503], ["Ga", 0.8326, 0.4992, 0.0523], ["Ga", 0.9998, 0.8336, 0.0519], ["Ga", 0.9996, 0.3316, 0.051], ["N", 0.0, 0.5, 0.0638], ["N", 0.1667, 0.8333, 0.0638], ["N", 0.0, 0.0, 0.0638], ["N", 0.1667, 0.3333, 0.0638], ["N", 0.3333, 0.6667, 0.0638], ["N", 0.3333, 0.1667, 0.0638], ["N", 0.5, 0.5, 0.0638], ["N", 0.6667, 0.8333, 0.0638], ["N", 0.5, 0.0, 0.0638], ["N", 0.6667, 0.3333, 0.0638], ["N", 0.8333, 0.6667, 0.0638], ["N", 0.8333, 0.1667, 0.0638], ["Ga", 0.0, 0.5, 0.1024], ["Ga", 0.1667, 0.8333, 0.1024], ["Ga", 0.0, 0.0, 0.1024], ["Ga", 0.1667, 0.3333, 0.1024], ["Ga", 0.3333, 0.6667, 0.1024], ["Ga", 0.3333, 0.1667, 0.1024], ["Ga", 0.5, 0.5, 0.1024], ["Ga", 0.6667, 0.8333, 0.1024], ["Ga", 0.5, 0.0, 0.1024], ["Ga", 0.6667, 0.3333, 0.1024], ["Ga", 0.8333, 0.6667, 0.1024], ["Ga", 0.8333, 0.1667, 0.1024], ["N", 0.1667, 0.6667, 0.115], ["N", 0.3333, 1.0, 0.115], ["N", 0.1667, 0.1667, 0.115], ["N", 0.3333, 0.5, 0.115], ["N", 0.5, 0.8333, 0.115], ["N", 0.5, 0.3333, 0.115], ["N", 0.6667, 0.6667, 0.115], ["N", 0.8333, 1.0, 0.115], ["N", 0.6667, 0.1667, 0.115], ["N", 0.8333, 0.5, 0.115], ["N", 0.0, 0.8333, 0.115], ["N", 1.0, 0.3333, 0.115], ["Ga", 0.1667, 0.6667, 0.1536], ["Ga", 0.3333, 1.0, 0.1536], ["Ga", 0.1667, 0.1667, 0.1536], ["Ga", 0.3333, 0.5, 0.1536], ["Ga", 0.5, 0.8333, 0.1536], ["Ga", 0.5, 0.3333, 0.1536], ["Ga", 0.6667, 0.6667, 0.1536], ["Ga", 0.8333, 1.0, 0.1536], ["Ga", 0.6667, 0.1667, 0.1536], ["Ga", 0.8333, 0.5, 0.1536], ["Ga", 0.0, 0.8333, 0.1536], ["Ga", 1.0, 0.3333, 0.1536], ["N", 0.0, 0.5, 0.1662], ["N", 0.1667, 0.8333, 0.1662], ["N", 0.0, 0.0, 0.1662], ["N", 0.1667, 0.3333, 0.1662], ["N", 0.3333, 0.6667, 0.1662], ["N", 0.3333, 0.1667, 0.1662], ["N", 0.5, 0.5, 0.1662], ["N", 0.6667, 0.8333, 0.1662], ["N", 0.5, 0.0, 0.1662], ["N", 0.6667, 0.3333, 0.1662], ["N", 0.8333, 0.6667, 0.1662], ["N", 0.8333, 0.1667, 0.1662], ["Ga", 0.0, 0.5, 0.2048], ["Ga", 0.1667, 0.8333, 0.2048], ["Ga", 0.0, 0.0, 0.2048], ["Ga", 0.1667, 0.3333, 0.2048], ["Ga", 0.3333, 0.6667, 0.2048], ["Ga", 0.3333, 0.1667, 0.2048], ["Ga", 0.5, 0.5, 0.2048], ["Ga", 0.6667, 0.8333, 0.2048], ["Ga", 0.5, 0.0, 0.2048], ["Ga", 0.6667, 0.3333, 0.2048], ["Ga", 0.8333, 0.6667, 0.2048], ["Ga", 0.8333, 0.1667, 0.2048], ["N", 0.1667, 0.6667, 0.2174], ["N", 0.3333, 1.0, 0.2174], ["N", 0.1667, 0.1667, 0.2174], ["N", 0.3333, 0.5, 0.2174], ["N", 0.5, 0.8333, 0.2174], ["N", 0.5, 0.3333, 0.2174], ["N", 0.6667, 0.6667, 0.2174], ["N", 0.8333, 1.0, 0.2174], ["N", 0.6667, 0.1667, 0.2174], ["N", 0.8333, 0.5, 0.2174], ["N", 0.0, 0.8333, 0.2174], ["N", 1.0, 0.3333, 0.2174], ["H", 0.3333, 1.0, 0.2375], ["H", 0.1667, 0.1667, 0.2375], ["H", 0.3333, 0.5, 0.2375], ["H", 0.5, 0.8333, 0.2375], ["H", 0.6667, 0.6667, 0.2375], ["H", 0.6667, 0.1667, 0.2375], ["H", 0.8333, 0.5, 0.2375], ["H", 0.0, 0.8333, 0.2375], ["H", 1.0, 0.3333, 0.2375], ["O", 0.7231, 0.8119, 0.7873], ["O", 0.0804, 0.1499, 0.9314], ["O", 0.6916, 0.3959, 0.6883], ["O", 0.94, 0.6938, 0.6468], ["Sr", 0.2759, 0.9726, 0.9357], ["O", 0.8299, 0.9767, 0.9203], ["Sr", 0.4544, 0.4946, 0.732], ["Si", 0.6854, 0.3328, 0.6588], ["O", 0.3448, 0.2355, 0.732], ["O", 0.1781, 0.6765, 0.9233], ["O", 0.9641, 0.9314, 0.836], ["O", 0.7006, 0.861, 0.5897], ["O", 0.3268, 0.3364, 0.9198], ["O", 0.228, 0.4664, 0.7442], ["Sr", 0.4901, 0.2367, 0.6063], ["O", 0.4258, 0.0171, 0.896], ["Sr", 0.9526, 0.5626, 0.6877], ["Sr", 0.1864, 0.7095, 0.6189], ["O", 0.7094, 0.3308, 0.5874], ["O", 0.8363, 0.3459, 0.6528], ["O", 0.2058, 0.358, 0.9642], ["O", 0.7542, 0.8479, 0.6934], ["O", 0.3569, 0.0593, 0.6881], ["Si", 0.6208, 0.1014, 0.8089], ["Sr", 0.5571, 0.3662, 0.9298], ["O", 0.2562, 0.8351, 0.8572], ["O", 0.6078, 0.0229, 0.8371], ["Sr", 0.6241, 0.9951, 0.934], ["Si", 0.9011, 0.9051, 0.7094], ["Sr", 0.1136, 0.2001, 0.7449], ["Sr", 0.765, 0.7387, 0.9364], ["O", 0.5332, 0.7416, 0.749], ["O", 0.8559, 0.0211, 0.6311], ["Sr", 0.5432, 0.8991, 0.6203], ["O", 0.5503, 0.4877, 0.5884], ["O", 0.0032, 0.5195, 0.9641], ["Sr", 0.8174, 0.5527, 0.607], ["O", 0.5743, 0.6074, 0.9073], ["O", 0.3611, 0.6928, 0.5921], ["Si", 0.0856, 0.3951, 0.848], ["Sr", 0.301, 0.4418, 0.8023], ["O", 0.8591, 0.1407, 0.9614], ["O", 0.3182, 0.1068, 0.8591], ["O", 0.4454, 0.699, 0.7988], ["O", 0.6204, 0.8148, 0.9616], ["O", 0.2526, 0.5083, 0.852], ["O", 0.2202, 0.4594, 0.6511], ["O", 0.5308, 0.5058, 0.9626], ["Si", 0.2872, 0.9676, 0.8762], ["O", 0.1724, 0.9042, 0.77], ["O", 0.9509, 0.9558, 0.9651], ["O", 0.1328, 0.6416, 0.7267], ["O", 0.1219, 0.8348, 0.5909], ["Sr", 0.5275, 0.8542, 0.7005], ["O", 0.1464, 0.9182, 0.8944], ["Si", 0.157, 0.6621, 0.954], ["Sr", 0.4365, 0.7635, 0.845], ["Sr", 0.8835, 0.1661, 0.6814], ["Sr", 0.579, 0.2039, 0.8618], ["O", 0.3011, 0.1769, 0.9612], ["O", 0.0137, 0.5173, 0.592], ["Sr", 0.9156, 0.7741, 0.7646], ["Sr", 0.3638, 0.1415, 0.777], ["O", 0.8493, 0.6375, 0.9678], ["O", 0.3029, 0.1052, 0.641], ["O", 0.6194, 0.2484, 0.8154], ["Sr", 0.69, 0.6332, 0.6679], ["Sr", 0.0105, 0.6389, 0.8864], ["Sr", 0.3266, 0.7848, 0.7668], ["O", 0.0313, 0.0441, 0.6944], ["O", 0.5635, 0.1623, 0.6541], ["O", 0.551, 0.5976, 0.8551], ["O", 0.7714, 0.1511, 0.7939], ["O", 0.9741, 0.4409, 0.8581], ["O", 0.7094, 0.0946, 0.7109], ["O", 0.2808, 0.6488, 0.968], ["O", 0.9334, 0.7743, 0.7128], ["O", 0.0654, 0.2445, 0.8592], ["O", 0.4298, 0.9432, 0.7324], ["Sr", 0.99, 0.3261, 0.6176], ["O", 0.4808, 0.0253, 0.9627], ["Si", 0.9266, 0.0589, 0.9454], ["Sr", 0.9627, 0.1182, 0.8136], ["O", 0.5349, 0.5394, 0.7776], ["Si", 0.3518, 0.5513, 0.6706], ["Si", 0.8438, 0.0034, 0.5996], ["O", 0.1796, 0.3324, 0.5912], ["Sr", 0.7671, 0.7113, 0.8276], ["O", 0.0639, 0.3767, 0.8156], ["Si", 0.1694, 0.5194, 0.7198], ["Sr", 0.1316, 0.8788, 0.8195], ["Sr", 0.3806, 0.5102, 0.6124], ["Si", 0.8497, 0.5055, 0.954], ["O", 0.803, 0.6838, 0.8779], ["O", 0.4762, 0.6857, 0.6547], ["O", 0.3628, 0.8958, 0.6494], ["Sr", 0.8743, 0.4231, 0.8107], ["O", 0.6381, 0.4182, 0.6392], ["O", 0.1863, 0.2006, 0.7889], ["Sr", 0.555, 0.1809, 0.7172], ["O", 0.838, 0.1377, 0.5877], ["Sr", 0.3295, 0.3481, 0.8712], ["Sr", 0.0552, 0.9321, 0.6291], ["Sr", 0.2006, 0.8978, 0.7212], ["Si", 0.231, 0.2568, 0.9449], ["Sr", 0.3981, 0.5803, 0.9373], ["O", 0.3059, 0.6031, 0.6978], ["O", 0.9269, 0.6595, 0.8052], ["Sr", 0.2702, 0.2181, 0.6833], ["O", 0.0421, 0.3894, 0.7045], ["O", 0.4289, 0.4681, 0.6822], ["Sr", 0.9908, 0.0064, 0.8798], ["O", 0.723, 0.3569, 0.9648], ["O", 0.9003, 0.9645, 0.7392], ["O", 0.4917, 0.0071, 0.789], ["O", 0.1497, 0.7938, 0.9667], ["O", 0.5855, 0.4096, 0.8812], ["Si", 0.3906, 0.0476, 0.6577], ["Sr", 0.6972, 0.9983, 0.7549], ["Si", 0.6346, 0.5783, 0.88], ["O", 0.4803, 0.0211, 0.5901], ["O", 0.8327, 0.5175, 0.9233], ["O", 0.9766, 0.9935, 0.5882], ["Si", 0.5636, 0.6999, 0.7787]]}, "definitions": "The barrier for holes is the channel's valence edge less the insulator's, and that for electrons is the insulator's conduction edge less the channel's. By our own rule, the glass's valence edge passes over one filled level for every 20 anions, which in oxides usually puts it 0.2 to 0.7 eV under the highest, and with nitrogen can put it further. Its conduction edge passes over up to as many empty levels that are spread over fewer than ten atoms.", "run_times": ["r²SCAN and HSE06 on the channel's crystal (4 atoms): 11 s on 16 vCPUs (Intel Xeon).", "melt, quench and vibrations of the glass with PET-MAD, 6 runs (106 atoms): 1,825 to 1,887 s each on 4 vCPUs (AMD EPYC).", "r²SCAN relaxation of the glass in the DFT code, 6 runs (106 atoms): 138 to 912 s each on 16 vCPUs (AMD EPYC, Intel Xeon).", "levels of the glass in the DFT code, once with HSE06 and twice with dielectric-dependent PBE0, 6 runs (106 atoms): 237 to 476 s each on 16 vCPUs (AMD EPYC, Intel Xeon).", "melt and quench of the insulator on the channel with PET-MAD, 10 runs (292 atoms): 533 to 1,577 s each on 16 vCPUs (AMD EPYC, Intel Xeon).", "r²SCAN relaxation of the stack in the DFT code, 10 runs (382 atoms): 424 to 1,508 s each on 16 vCPUs (AMD EPYC, Intel Xeon)."]}